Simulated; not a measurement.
{"property": "core-level binding energies and their shifts (XPS)", "surface": "Si₀.₅Ge₀.₅(100)-(2×1), with one H on each dimer atom", "species": "SOCl2 (thionyl chloride), after a reaction on the surface. It is split into ClOS (bonded to the surface's Si) and Cl (bonded to the surface's Ge). Within the adsorbate 1 S–Cl bond opened. Within the slab 1 Ge–Si bond opened.", "structure_from": "r²SCAN+rVV10 in our DFT code relaxed it, after a search with a learned potential. That search was for the whole adsorbate and met this product on the way, so other products may lie lower, and the barrier to it wasn't calculated. In that functional it lies at -1.64 eV from the clean slab and the free adsorbate.", "series": ["Core levels of the products of the adsorption of chlorinating gases on Si₀.₅Ge₀.₅(100)-(2×1), with one H on each dimer atom, changing the gas", "Core levels of the products of the adsorption of compounds of S on Si₀.₅Ge₀.₅(100)-(2×1), with one H on each dimer atom, changing the ligands"], "slab": "The slab was cut from the bulk crystal, with 7 atomic layers and an H-capped back. The lowest 2 layers and their H are held. Here its cell has 28 Si, 28 Ge, 24 H, S, O and 2 Cl in all, on 1.22 nm², which makes 0.82 of the added species per nm². The alloy is one random arrangement, with each layer half Ge and every dimer Si–Ge, whereas Ge gathers at a real face.", "definition": "A binding energy is the energy that takes one electron out of that atom's core shell, with the other electrons relaxed and the nuclei held, as in the main line of an X-ray photoelectron spectrum (XPS). It counts from the clean face's vacuum level, with the substrate's own lines held where they are on the clean face, as spectra are aligned in practice. A measured spectrum counts from the sample's Fermi level, and so lies several eV lower, so it's the distances between the lines here, the substrate's included, that compare with one. A shift is this line less the other, so that a positive one is a higher binding energy. Its initial-state part is the change in the depth of the shell's Kohn–Sham level without a hole, and its final-state part is the rest, which is negative where the hole is better screened. Satellites, multiplets and vibrations are left out.", "method": "Plane-wave PAW DFT in VASP 6.6.1, in r²SCAN, HSE06 and PBEsol, all on that one structure, with a cutoff of 450 eV, real-space projectors, Gaussian smearing of 0.05 eV, a shifted 2×2 mesh, and the Coulomb kernel cut off across the vacuum. The PAW files are Si_GW, Ge_d, H, S_GW, O and Cl_GW. Each energy is the difference of two self-consistent total energies, with and without the hole (ΔSCF). The hole is spherical and has no spin, and the rest of the core is frozen. The runs have no spin. The electron leaves the slab. Our own classical correction turns the thin slab, with a hole in every cell, into a thick solid with one hole. It treats the hole as a charge in a layered dielectric (after Komsa and Pasquarello, Phys. Rev. Lett. 110, 095505, 2013), whose permittivity is the slab's own answer to a field in r²SCAN. With a hole the bands' fillings are held, with few or no empty bands, so VASP's warnings of too few bands and of their order are expected. The energy is minimised until a step gains under 3 meV, or for at most 16 steps (twice, if those still gain over 30), in PBEsol from the ground state's orbitals, and then in each other functional from the last one's. That aims at the state which grows out of the ground state, though where the hole pulls an empty level down, electrons can drift into it. Ge's 3d shell is in the valence, so a hole in its 3p shell stands in for one in 3d. HSE06 took one point of that mesh, plus r²SCAN's change from there to the whole mesh. Charges are Bader's, from critic2, and count the hole's own. They're only a rough guide to a shift, since a hole makes its atom's basin swell, and the border between two atoms of one element moves easily. So a species' gain of Bader electrons overstates what the hole draws from the slab, most of all where its atom is bonded to the surface. A bond here is a distance within about 0.4 Å of the sum of two covalent radii.", "scale": "The calculation gives only differences, so each functional is made to match one measured line of each element, which no shift depends on: Cl 2p3/2 at 207.39 eV in HCl gas (as given by Beach, 1985); O 1s at 539.9 eV in H2O gas (as given by Ozaki et al., 2016); S 2p3/2 at 170.2 eV in H2S gas (as given by Jolly, 1980); Si 2p3/2 at 107.1 eV in SiH4 gas (our estimate from the 107.3 eV that Ozaki et al., 2016 give for Si 2p, which we take for the doublet's centre); Ge 3d5/2 at 36.85 eV in GeH4 gas (our estimate from the unresolved doublet's 36.9 eV in Perry and Jolly, 1973, on a later calibration).", "known_errors": "Our lab check was on bare and ended faces of Si, Ge, diamond and SiC, small organic molecules on Si and Ge, and bare III–V faces. r²SCAN missed 31 measured shifts between two lines of one element in one sample by 0.12 eV on average, or 25% of their mean size (HSE06 by 0.12 eV and PBEsol by 0.14 eV), and by 0.6 at most, and had the right sign in 24 of the 25 of 0.2 eV or more. It missed 6 distances between lines of unlike elements by 0.17 eV on average, or 0.06% (HSE06 by 0.16 eV and PBEsol by 0.24 eV), and by 0.3 at most. In a change of those from one species or surface to another it missed by 0.23 eV, or 25% of the changes' mean size. That met our own marks. It had no case like this one, with such a species on this sort of substrate, so these values' errors may be larger. On the molecules by which we chose the PAW files, r²SCAN's shifts differed on average from those of all-electron PySCF, whose whole core relaxes, by 0.09 eV for Cl (3%; 7 molecules; 0.03 eV in the final-state part alone), 0.03 eV for O (2%; 8 molecules; 0.05 eV in the final-state part alone), 0.29 eV for S (6%; 6 molecules; 0.05 eV in the final-state part alone), 0.18 eV for Si (7%; 6 molecules; 0.11 eV in the final-state part alone) and 0.04 eV for Ge (1%; 5 molecules; 0.10 eV in the final-state part alone). In tests on a few insulators and semiconductors, a line moved by 0.03 eV on average and 0.16 at most with the holes twice as far apart, at the same coverage (21 holes, in PBEsol); by 0.03 eV on average and 0.10 at most with a thicker slab (9 holes, in PBEsol); by 0.01 eV on average and 0.08 at most with a finer k-mesh (15 holes, in PBEsol); by 0.03 eV on average and 0.13 at most with a cutoff of 600 eV and exact projectors (9 holes, in r²SCAN). Between our thin slabs of one compound, the distance of the substrate's own lines from each other varies by up to about 0.4 eV (0.7 in SrTiO₃). No shift of a surface species from a free molecule was checked against measurements, and such a one also has the error of the face's vacuum level. The lines are for this coverage, and include the field of the species in the other cells. In three PBEsol tests outside metals, a quarter of the coverage moved a line by 0.14 to 0.37 eV, or 14 to 27% of the species' change to the vacuum level. A line also depends on its structure: bonds 0.02 Å shorter moved one molecule's Hf 4f by 0.22 eV.", "substrate": {"about": "Its own lines are of a hole on one atom near the clean slab's middle, which is only 4 Å under its outermost atoms, moved by their initial-state shifts to the mean of that element's atoms there.", "binding_energy_eV": {"Si 2p3/2": {"r²SCAN": 103.95, "HSE06": 104.0, "PBEsol": 104.08}, "Ge 3d5/2": {"r²SCAN": 33.63, "HSE06": 33.68, "PBEsol": 33.69}}, "standard_deviation_of_those_atoms'_levels_in_r²SCAN_eV": {"Si": 0.18, "Ge": 0.12}, "electronic_permittivity_in_the_slab's_middle_in_r²SCAN": 12.3, "change_of_the_vacuum_level_from_the_clean_face's_in_r²SCAN_eV": 0.49}, "lines": [{"line": "Cl 2p3/2", "atom": "Cl1", "which_is": "Cl, bonded to Ge of the surface", "atoms_like_it_with_itself": 1, "bond_lengths_ang": {"surface Ge": [2.19]}, "height_over_the_clean_face's_outermost_heavy_atom_ang": 2.1, "binding_energy_eV": {"r²SCAN": 203.33, "HSE06": 203.31, "PBEsol": 203.33}, "shifts": [{"from": "free SOCl2's Cl bonded to S", "eV": {"r²SCAN": -3.1, "HSE06": -3.14, "PBEsol": -3.09}, "initial-state_part_in_r²SCAN_eV": -1.3, "final-state_part_in_r²SCAN_eV": -1.8}], "in_r²SCAN": {"bader_charge_without_and_with_the_hole_e": [-0.54, 0.08], "species'_gain_of_bader_electrons_with_the_hole": 0.34, "correction_for_the_hole's_images_already_included_eV": 2.61}}, {"line": "O 1s", "atom": "O2", "which_is": "O in ClOS, bonded to S, and to Si of the surface", "atoms_like_it_with_itself": 1, "bond_lengths_ang": {"S": [1.63], "surface Si": [1.68]}, "height_over_the_clean_face's_outermost_heavy_atom_ang": 1.5, "binding_energy_eV": {"r²SCAN": 536.89, "HSE06": 536.83, "PBEsol": 536.88}, "shifts": [{"from": "free SOCl2's O bonded to S", "eV": {"r²SCAN": -2.25, "HSE06": -2.23, "PBEsol": -2.32}, "initial-state_part_in_r²SCAN_eV": -0.41, "final-state_part_in_r²SCAN_eV": -1.84}], "in_r²SCAN": {"bader_charge_without_and_with_the_hole_e": [-1.38, -0.83], "species'_gain_of_bader_electrons_with_the_hole": 0.24, "correction_for_the_hole's_images_already_included_eV": 2.63}}, {"line": "S 2p3/2", "atom": "S3", "which_is": "S in ClOS, bonded to O and Cl", "atoms_like_it_with_itself": 1, "bond_lengths_ang": {"O": [1.63], "Cl": [2.05]}, "height_over_the_clean_face's_outermost_heavy_atom_ang": 2.4, "doubt": "Its energy was slow to settle, probably as electrons drifted into a level that the hole pulls down. So every functional's value may include some or all of that transfer, and a measured line may be split, or lie higher. ", "binding_energy_eV": {"r²SCAN": 169.21, "HSE06": 169.4, "PBEsol": 169.12}, "shifts": [{"from": "free SOCl2's S bonded to O and 2 Cl", "eV": {"r²SCAN": -5.19, "HSE06": -5.18, "PBEsol": -5.04}, "initial-state_part_in_r²SCAN_eV": -3.01, "final-state_part_in_r²SCAN_eV": -2.18}], "in_r²SCAN": {"bader_charge_without_and_with_the_hole_e": [0.82, 0.7], "species'_gain_of_bader_electrons_with_the_hole": 0.38, "correction_for_the_hole's_images_already_included_eV": 2.63}}, {"line": "Cl 2p3/2", "atom": "Cl4", "which_is": "Cl in ClOS, bonded to S", "atoms_like_it_with_itself": 1, "bond_lengths_ang": {"S": [2.05]}, "height_over_the_clean_face's_outermost_heavy_atom_ang": 2.8, "doubt": "Its energy was slow to settle, probably as electrons drifted into a level that the hole pulls down. So every functional's value may include some or all of that transfer, and a measured line may be split, or lie higher. ", "binding_energy_eV": {"r²SCAN": 204.28, "HSE06": 204.3, "PBEsol": 204.23}, "shifts": [{"from": "free SOCl2's Cl bonded to S", "eV": {"r²SCAN": -2.15, "HSE06": -2.15, "PBEsol": -2.2}, "initial-state_part_in_r²SCAN_eV": -0.58, "final-state_part_in_r²SCAN_eV": -1.57}], "in_r²SCAN": {"bader_charge_without_and_with_the_hole_e": [-0.29, 0.21], "species'_gain_of_bader_electrons_with_the_hole": 0.22, "correction_for_the_hole's_images_already_included_eV": 2.8}}, {"line": "Si 2p3/2", "atom": "Si5", "which_is": "surface Si bonded to H, Si and Ge, and to O of the species", "atoms_like_it_with_itself": 1, "bond_lengths_ang": {"H": [1.49], "Si": [2.34], "Ge": [2.39], "species O": [1.68]}, "height_over_the_clean_face's_outermost_heavy_atom_ang": 0.0, "binding_energy_eV": {"r²SCAN": 104.95, "HSE06": 104.99, "PBEsol": 104.92}, "shifts": [{"from": "the substrate's own line", "eV": {"r²SCAN": 0.99, "HSE06": 0.99, "PBEsol": 0.84}, "initial-state_part_in_r²SCAN_eV": 0.43, "final-state_part_in_r²SCAN_eV": 0.56}], "in_r²SCAN": {"bader_charge_without_and_with_the_hole_e": [1.51, 0.64], "correction_for_the_hole's_images_already_included_eV": 2.37}}, {"line": "Ge 3d5/2", "atom": "Ge6", "which_is": "surface Ge bonded to H and 2 Ge, and to Cl of the species", "atoms_like_it_with_itself": 1, "bond_lengths_ang": {"H": [1.54], "Ge": [2.43, 2.44], "species Cl": [2.19]}, "height_over_the_clean_face's_outermost_heavy_atom_ang": 0.0, "binding_energy_eV": {"r²SCAN": 34.51, "HSE06": 34.58, "PBEsol": 34.47}, "shifts": [{"from": "the substrate's own line", "eV": {"r²SCAN": 0.88, "HSE06": 0.9, "PBEsol": 0.78}, "initial-state_part_in_r²SCAN_eV": 0.55, "final-state_part_in_r²SCAN_eV": 0.33}], "in_r²SCAN": {"bader_charge_without_and_with_the_hole_e": [0.74, 0.57], "correction_for_the_hole's_images_already_included_eV": 2.36}}], "agreement_of_the_functionals": {"shifts_whose_sign_they_agree_on": 6, "shifts_whose_sign_they_disagree_on": 0, "their_mean_span": "0.10 eV, or 4% of the shifts' mean size"}, "clean_face's_top_atoms'_binding_energies_in_r²SCAN_eV": ["Ge bonded to H, 2 Ge and Si, 0.0 Å deep: 33.85", "Si bonded to H and 3 Ge, 0.0 Å deep: 104.17", "Ge bonded to H, 2 Si and Ge, 0.0 Å deep: 33.84", "Ge bonded to H and 3 Si, 0.0 Å deep: 33.86", "Si bonded to H, Si and 2 Ge, 0.1 Å deep: 104.14", "Si bonded to H, 2 Si and Ge, 0.1 Å deep: 104.13", "Ge bonded to Si and 3 Ge, 1.2 Å deep: 33.63", "Si bonded to Si and 3 Ge, 1.3 Å deep: 103.95"], "structure": {"about": "In Å, with z along the outward normal. The atoms with lines are numbered, and the rest of the species and the slab's nearest atoms follow.", "cell_ang": [[11.067, 0.0, 0.0], [0.0, 11.067, 0.0], [0.0, 0.0, 22.0]], "atoms": ["Cl1 0.00 0.00 0.00", "O2 -2.13 2.28 -0.61", "S3 -2.83 1.14 0.33", "Cl4 -4.67 1.97 0.73", "Si5 -2.79 2.71 -2.10", "Ge6 0.43 -0.59 -2.06", "H -3.82 3.75 -1.81", "H 1.51 -1.67 -1.83", "Si -1.17 3.80 -3.39", "Ge -3.97 0.99 -3.25", "Ge -1.33 -1.74 -3.29", "Ge 1.55 1.13 -3.38", "H -5.39 -0.61 -0.64", "Si -2.60 5.25 -4.63"]}, "run_times": ["the ground state of a slab in VASP, in PBEsol and then r²SCAN, with its answer to a field (84 atoms): 577 s on 16 vCPUs (AMD EPYC).", "the ground state of a slab in VASP, in PBEsol and then r²SCAN and then HSE06 (84 atoms): 1,774 s on 16 vCPUs (AMD EPYC).", "a core hole of a slab in VASP, in PBEsol and then r²SCAN, 6 runs (84 atoms): 404 to 537 s each on 16 vCPUs (AMD EPYC, Intel Xeon).", "a core hole of a slab in VASP, in PBEsol and then r²SCAN and then HSE06, 6 runs (84 atoms): 752 to 1,323 s each on 16 vCPUs (AMD EPYC)."]}